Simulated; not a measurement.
{"formula": "V3Mn2Al2", "space_group": "R-3m", "property": "magnetic ground state among collinear orders", "method": {"name": "r²SCAN", "program": "dft", "known_error": "On metals of V to Ni other than oxides and halides in our tests, it told rightly whether a magnet has a net moment or is an antiferromagnet in 82 of 96, made strong magnets' net moments 14% too large on average, and gave moments to 13 of 22 that have no magnetic order. Its competing phases and elements may have used any of our builds. Put on one zero, their energies agreed within 0.13 meV per atom in nine of ten, but about one magnetic run in fifty ended in another state."}, "notes": ["The moments are spins alone, and a site's is that within a sphere whose radius is about 0.4 of its atom's shortest bond.", "A label such as V1 counts that element's sites, in the structure's order.", "Plain r²SCAN's moments in the antiferromagnetic metals that we tested were about right where the measured ones are large, but 1 to 2 μB too high where those are about 2 μB or less. Plain r²SCAN also gives moments, small or large, to many metals that have no magnetic order.", "r²SCAN's large moments on V made several metals' volumes over 5% too large in our tests."], "caution": "Some of these results are doubtful; see the notes after them.", "values": {"magnetic_order": "antiferromagnetic", "kind_of_order_is_decided_in_this_method": true, "net_moment_μB_per_formula_unit": 0.0, "site_moments_μB": {"V1": [1.8, -1.8], "V2": [1.38, -1.38], "Mn": [2.79, -2.79]}, "list_of_orders": [{"order": "the ground state's order (spins opposed in all of the Mn–V2 pairs at 2.50 Å and all of the V2–V2 pairs at 2.51 Å)", "energy_meV_per_magnetic_atom": -86}, {"order": "spins opposed in all of the Mn–V2 pairs at 2.50 Å (1.0 to 1.7 μB on only 2/3 of the V)", "energy_meV_per_magnetic_atom": -0.2}, {"order": "spins opposed in all of the Mn–V2 pairs at 2.50 Å and none of the V2–V2 pairs at 2.51 Å (0.5 to 1.7 μB on V)", "energy_meV_per_magnetic_atom": 0}]}, "structure": {"cell": {"a": 4.261, "c": 18.21}, "sites": [["V", "3a", 0, 0, 0], ["V", "6c", 0, 0, 0.1487], ["Mn", "6c", 0, 0, 0.2856], ["Al", "6c", 0, 0, 0.4269]], "relaxed_in": "r²SCAN", "starting_structure": "a calculated one from the Alexandria database"}, "ground_state": {"method": "r²SCAN", "program": "dft", "energy_above_hull_meV_per_atom": 11}, "notes_on_the_results": {"notes": ["By their coarse meshes of k-points, the list's energies can be several meV off.", "Spins are opposed in all of the Mn–V2 pairs at 2.49 Å and in all of the V2–V2 pairs at 2.55 Å.", "This is the lowest state found from 12 collinear starts. The list's distances and energies, per V or Mn atom, are from rougher runs with fewer k-points, on the structure relaxed from parallel spins. With the two compared states relaxed and with the full k-points, this state lies 92 meV per V or Mn atom below the state that parallel spins led to. Some spins of a parallel start turned over by themselves, so there is no relaxed parallel state to compare with. The list leaves out further states, from +67 up."]}}